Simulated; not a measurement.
{"formula": "Sr4P2Se", "space_group": "Fd-3m", "property": "refractive index and optical absorption", "method": {"name": "r²SCAN+rVV10 by independent particles, moved to HSE06's gap, without excitons, local fields, phonons or spin–orbit coupling", "program": "dft", "known_error": "In our tests on 54 crystals with direct gaps over 1.2 eV, it missed the refractive index measured below the gap by 3% on average, while Abbe numbers were about a quarter too high, and absorption near the edge was often only half the measured."}, "notes": ["The onsets share the error of HSE06's gap. In our tests on 150 semiconductors to which it gave 1 to 4 eV, HSE06 missed the measured gap by 0.3 eV on average, and was up to about 1 eV too narrow in ionic ones.", "The remaining notes are on the crystal's structure and ground state.", "The gap in r²SCAN+rVV10 is typically 20 to 30% too narrow, by our tests."], "caution": "Some of these results are doubtful; see the notes after them.", "structure": {"origin_choice": 2, "cell": {"a": 12.725}, "sites": [["Sr", "32e", 0.2363, 0.2363, 0.2363], ["P", "16c", 0, 0, 0], ["Se", "8b", 0.375, 0.375, 0.375]], "relaxed_in": "r²SCAN+rVV10", "starting_structure": "a calculated one from the Alexandria database"}, "values": {"refractive_index_at_long_wavelengths": 2.24, "electronic_permittivity": 5.02, "refractive_index_at_589_nm": 2.47, "abbe_number": null, "onset_of_direct_absorption_at_1_per_μm_eV": 2.74, "onset_above_band_gap_eV": 0.92, "onset_of_direct_absorption_at_10_per_μm_eV": 2.92, "direct_absorption_at_589_nm_per_μm": 0.31, "efficiency_of_an_ideal_solar_cell_0.5_μm_thick_by_direct_absorption_percent": 9.5}, "ground_state": {"method": "r²SCAN+rVV10", "program": "dft", "energy_above_hull_meV_per_atom": 95, "magnetic_order": "none"}, "notes_on_the_results": {"notes": ["Every transition is moved up by 0.42 eV, which makes the least direct gap 1.83 eV, as in HSE06. That is also its band gap, to within 0.02 eV.", "The transition across r²SCAN+rVV10's least direct gap, at Γ, is weak: its Kane energy 2|p|²/m is 0.26 eV, as a mean over polarisations. That is summed over the 6 transitions within about 0.03 eV of the lowest. The first transition at that point whose mean Kane energy is 1 eV or more lies 0.91 eV higher.", "Direct absorption that is under 1 per μm, but can still matter in a thick piece, begins at the least direct gap of 1.83 eV.", "Up to 9 eV, the mean ε₂, smoothed, has peaks of 7.3 at 3.8 eV, 7.6 at 5.5 eV and 4.3 at 6.7 eV.", "Light of 589 nm lies above the direct gap, so the index there is the real part of a complex one, which we haven't tested and which can change fast with the wavelength. The index rises by 0.2571 from 656 to 486 nm, for an Abbe number of 5.7, which doesn't count, since the crystal absorbs at or near those wavelengths.", "Sunlight (AM1.5G) offers 19.1 mA/cm² above the band gap of 1.82 eV, of which a film 500 nm thick on a mirror, with no reflection at its front, absorbs 6.9. With only the radiative loss of a perfect absorber with that gap, a film's efficiency would be 9.5%."]}, "run_times": {"this_property": ["HSE06 single point with band energies (14 atoms, 3×3×3 k-mesh, bands at 3 k-points): 54 s on 16 vCPUs (AMD EPYC).", "r²SCAN+rVV10 single point with independent-particle optics, 2 runs (14 atoms, 4×4×4 k-mesh): 39 s (1 k-point for the optics, 65 empty bands) and 4.8 min (127 empty bands) on 4 vCPUs (AMD EPYC).", "Together these used 36 vCPU-minutes."]}}